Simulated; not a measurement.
{"formula": "Hf8Ti2FeSb5", "space_group": "I422", "property": "Mössbauer parameters", "of": {"nucleus": "121Sb"}, "method": {"name": "r²SCAN", "program": "dft", "known_error": "In our tests its isomer shifts missed 16 measured ones by 0.5 mm/s on average, and its quadrupole couplings missed 83 measured ones of various elements, three of them Sb's, by 10% in the median."}, "notes": ["The parameters are for atoms at rest. Velocities are for the γ ray of 37.13 keV. The coupling is eQVzz, for the ground level's tabulated quadrupole moment Q of −543 mb (Stone, IAEA, INDC(NDS)-0833, 2021). A site's number counts its element's sites in the structure's order.", "The hyperfine field rests on the calculated magnetic order, leaves out its orbital and dipolar parts, and isn't given as a value. At Sb in Pd₂MnSb it was 15% too large (Phys. Rev. C 13, OSTI 7362589).", "The isomer shift is against InSb, from the density at the nucleus by a straight line that is fitted to the measured shifts of 16 sites. In our tests that line put InSb itself at +0.47 mm/s, and not at zero. How well it ranks similar crystals hasn't been tested.", "Spin–orbit coupling is left out, which can move the gradients at and beside Hf and Sb. In our tests it moved some heavy elements' by next to nothing, and Bi's in Bi₂Se₃ by over half.", "The gradients are those of the magnetic state, whose order, uneven filling of the orbitals or slight distortion can give a site a gradient or an asymmetry that the structure's symmetry forbids.", "The remaining notes are on the crystal's structure and ground state.", "r²SCAN can give a metal moments that are too large, or that the real one lacks, and can choose the wrong order."], "caution": "The crystal's structure or ground state is in some doubt; see the notes after the results.", "structure": {"cell": {"a": 10.907, "c": 5.436}, "sites": [["Hf", "16k", 0.0788, 0.2158, 0.2412], ["Ti", "4c", 0, 0.5, 0], ["Fe", "2a", 0, 0, 0], ["Sb", "2b", 0, 0, 0.5], ["Sb", "8j", 0.1579, 0.6579, 0.25]], "relaxed_in": "r²SCAN", "starting_structure": "a calculated one, made by putting other elements into a structure from the Materials Project or the Crystallography Open Database and relaxing it with the learned potential PET-OMat"}, "values": {"sites": {"Sb1": {"isomer_shift_mm_per_s": 2.93, "quadrupole_coupling_mm_per_s": -0.8, "Vzz_1e21_V_per_m2": 1.82, "asymmetry": 0, "Vzz_axis": "along c (towards a neighbouring Fe)", "contact_hyperfine_field_T": null}, "Sb2": {"isomer_shift_mm_per_s": 2.52, "quadrupole_coupling_mm_per_s": -5.11, "Vzz_1e21_V_per_m2": 11.7, "asymmetry": 0.77, "Vzz_axis": "at 61° to its shortest bond (to Ti)", "contact_hyperfine_field_T": null}}, "mean_isomer_shift_mm_per_s": 2.6}, "ground_state": {"method": "r²SCAN", "program": "dft", "energy_above_hull_meV_per_atom": 0, "magnetic_order": "ferromagnetic", "kind_of_order_is_decided_in_this_method": false}, "notes_on_the_results": {"notes": ["At Sb1 the calculation gives a contact hyperfine field of +18.5 T, counted as positive along the crystal's net spin moment.", "At Sb2 the calculation gives a contact hyperfine field of −5.4 T, counted as positive along the crystal's net spin moment.", "By Löwdin's projections, Sb1's valence shell holds 1.37 s and 3.65 p electrons, of which the p orbital along the axis of Vzz holds 1.23 electrons, and the two across it 1.21 each on average; Sb2's valence shell holds 1.43 s and 3.72 p electrons, of which the p orbital along the axis of Vzz holds 1.20 electrons, and the two across it 1.26 each on average. These counts move charge from anions to cations, so they compare only between sites with like neighbours, and to about 0.03 electron. In our tests an imbalance of under 0.2 electron followed the gradient poorly. In a few test crystals an s electron was worth about −19 mm/s of shift, and a p electron +1.", "The remaining notes are on the crystal's structure and ground state.", "The magnetic order is undecided, since the lowest states are too close to rank with confidence."]}, "run_times": {"this_property": ["r²SCAN single point with electric field gradients, 2 runs (16 atoms, spin-polarised): 85 s (320 k-points) and 2.6 min (648 k-points) on 16 vCPUs (AMD EPYC).", "r²SCAN single point (16 atoms, 320 k-points, spin-polarised): 1.9 min on 16 vCPUs (AMD EPYC).", "Together these used 96 vCPU-minutes."]}}